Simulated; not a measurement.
{"formula": "CaSn3Se4", "space_group": "Cmmm", "property": "phonon spectrum", "method": {"name": "harmonic phonons by finite displacements in r²SCAN+rVV10", "program": "Our DFT code for the forces and phonopy 4.13 for the interpolation, with our own scripts for the force constants and sums", "known_error": "In our tests of r²SCAN, 11 of 136 crystals with a measured structure had an imaginary mode, and in 7 crystals whose lowest mode was at 20i to 73i cm⁻¹, VASP's lay within 9 cm⁻¹ of it."}, "notes": ["The force constants are from frozen waves at 6 distinct wavevectors, on a superlattice that is at least 8 Å across. The softest waves were calculated again with more k-points.", "The electrons are smeared by 0.15 eV, which weakens any anomaly that comes from the Fermi surface.", "The zone's boundary is listed only where a wave doubles the cell.", "In a metal an imaginary mode can depend on the functional: in our test on a compound without moments, one of about 70i cm⁻¹ in r²SCAN was a real 75 in PBEsol.", "The k-points can move a metal's low modes far: in our tests a denser mesh raised one by half in one metal, and made a large imaginary one real in another.", "The dispersion's lines are in the reciprocal axes of the conventional cell, and run from Γ up to the wave that doubles the primitive cell. A point with * is interpolated, which is least sure for the lowest branches, and can make a real mode imaginary. On a superlattice under 10 Å across, a low mode with * can be off by half or more, as one was in our test of HfVGe. A mode with * that lies below the lowest calculated one may be the interpolation's own error.", "A negative frequency is an imaginary one.", "Wavevectors q are in the reciprocal axes of the conventional cell. After ≡ comes the shortest equivalent one.", "The values leave out spin–orbit coupling.", "The remaining notes are on the crystal's structure and ground state.", "The ground state's two gaps alone don't show whether spin–orbit coupling has inverted the bands."], "caution": "Some of these results are doubtful; see the notes after them.", "values": {"has_imaginary_modes": true, "most_imaginary_frequency_cm-1": -26, "most_imaginary_at": "q = (1, 0, 0) ≡ (0, 1, 0)", "highest_frequency_cm-1": 214, "optical_frequencies_at_gamma_cm-1": [-26, -25, -21, 50, 55, 58, 61, 63, 70, 85, 123, 124, 124, 124, 129, 135, 136, 154, 171, 184, 195], "frequencies_at_zone_boundary_cm-1": {"q = (1, 0, 0) ≡ (0, 1, 0)": [-26, 26, 38, 38, 43, 45, 46, 55, 58, 66, 66, 87, 94, 108, 117, 122, 123, 135, 137, 151, 152, 171, 184, 191], "q = (1, 0, 1/2)": [-19, 5, 20, 47, 53, 53, 57, 58, 66, 66, 71, 86, 88, 122, 122, 123, 124, 132, 135, 136, 152, 172, 184, 198], "q = (0, 0, 1/2)": [-9, 31, 43, 46, 58, 65, 66, 69, 70, 79, 82, 88, 96, 112, 116, 121, 123, 123, 135, 138, 149, 171, 178, 196], "q = (1/2, 1/2, 0)": [43, 43, 51, 55, 58, 62, 78, 81, 88, 94, 97, 99, 103, 104, 105, 109, 111, 114, 133, 138, 170, 177, 189, 214], "q = (1/2, 1/2, 1/2)": [49, 56, 57, 60, 61, 72, 80, 90, 92, 95, 97, 98, 106, 109, 109, 112, 113, 116, 125, 128, 137, 179, 191, 200]}, "dispersion_cm-1": {"(ζ, 0, 0)": {"ζ = 0": [-26, -25, -21, 0, 0, 0, 50, 55, 57, 61, 63, 71, 85, 123, 124, 124, 124, 129, 135, 136, 154, 171, 184, 195], "ζ = 1/4*": [-28, 24, 42, 47, 52, 60, 60, 63, 66, 72, 74, 75, 81, 114, 115, 119, 122, 129, 129, 153, 155, 174, 189, 204], "ζ = 1/3*": [-31, 31, 50, 52, 54, 62, 67, 68, 74, 75, 80, 83, 102, 109, 109, 117, 119, 126, 129, 155, 160, 176, 191, 208], "ζ = 1/2*": [-26, 41, 50, 53, 55, 59, 66, 76, 88, 88, 97, 99, 100, 103, 105, 108, 121, 125, 135, 152, 167, 177, 193, 211], "ζ = 3/4*": [32, 42, 43, 44, 55, 60, 60, 63, 66, 68, 77, 94, 100, 101, 112, 114, 120, 131, 142, 147, 164, 174, 188, 202], "ζ = 1": [-26, 26, 38, 38, 43, 45, 46, 55, 58, 66, 66, 87, 94, 108, 117, 122, 123, 135, 137, 151, 152, 171, 184, 191]}, "(0, ζ, 0)": {"ζ = 0": [-26, -25, -21, 0, 0, 0, 50, 55, 57, 61, 63, 71, 85, 123, 124, 124, 124, 129, 135, 136, 154, 171, 184, 195], "ζ = 1/4*": [-24, -16, 10, 12, 33, 38, 49, 55, 60, 61, 65, 70, 95, 116, 121, 123, 124, 124, 134, 138, 151, 171, 186, 194], "ζ = 1/2*": [-20, 11, 22, 24, 48, 54, 57, 59, 60, 68, 69, 87, 94, 107, 116, 121, 123, 124, 131, 139, 151, 171, 186, 193], "ζ = 3/4*": [-21, 23, 32, 33, 46, 50, 52, 56, 66, 67, 69, 87, 88, 110, 118, 123, 123, 127, 138, 144, 152, 171, 185, 192], "ζ = 1": [-26, 26, 38, 38, 43, 45, 46, 55, 58, 66, 66, 87, 94, 108, 117, 122, 123, 135, 137, 151, 152, 171, 184, 191]}, "(0, 0, ζ)": {"ζ = 0": [-26, -25, -21, 0, 0, 0, 50, 55, 57, 61, 63, 71, 85, 123, 124, 124, 124, 129, 135, 136, 154, 171, 184, 195], "ζ = 1/8*": [-20, 18, 19, 34, 43, 48, 56, 61, 61, 68, 69, 79, 83, 116, 119, 121, 123, 128, 130, 130, 150, 175, 183, 191], "ζ = 1/4*": [5, 34, 41, 50, 54, 61, 73, 79, 79, 83, 90, 93, 96, 103, 110, 113, 115, 120, 122, 125, 142, 181, 182, 184], "ζ = 3/8*": [14, 43, 46, 47, 51, 61, 71, 76, 78, 79, 83, 97, 103, 108, 111, 114, 118, 123, 129, 137, 139, 175, 179, 192], "ζ = 1/2": [-9, 31, 43, 46, 58, 65, 66, 69, 70, 79, 82, 88, 96, 112, 116, 121, 123, 123, 135, 138, 149, 171, 178, 196]}}, "density_of_states": {"bin_width_cm-1": 20, "percent_of_modes": [1, 5, 14, 17, 14, 20, 12, 4, 3, 9, 1], "percent_imaginary": 0.5}, "mean_frequency_cm-1": null, "zero_point_energy_meV_per_atom": null, "vibrational_entropy_J_per_K_mol_atoms": null, "isochoric_heat_capacity_J_per_K_mol_atoms": null}, "structure": {"cell": {"a": 8.484, "b": 11.98, "c": 4.227}, "sites": [["Ca", "2a", 0, 0, 0], ["Sn", "2b", 0.5, 0, 0], ["Sn", "4f", 0.25, 0.25, 0.5], ["Se", "4h", 0.2448, 0, 0.5], ["Se", "4i", 0, 0.2474, 0]], "relaxed_in": "r²SCAN+rVV10", "starting_structure": "a calculated one from the Alexandria database"}, "ground_state": {"method": "r²SCAN+rVV10", "program": "our DFT code", "energy_above_hull_meV_per_atom": 58, "magnetic_order": "none"}, "notes_on_the_results": {"notes": ["There are imaginary modes at 4 of the 6 wavevectors that were calculated. The lowest calculated mode is 26i cm⁻¹ at the zone-boundary point q = (1, 0, 0) ≡ (0, 1, 0). It has 58% of its kinetic energy on Se and 42% on Sn. So the crystal, as calculated, would distort at 0 K, unless zero-point motion prevents it. Heat can make such a structure stable, which harmonic phonons can't show.", "The sums over the modes don't count as values, since they need every mode to be real. With every imaginary mode, which is 0.5% of all, taken as a real one of the same size, the sums over the zone give a mean frequency of 101 cm⁻¹, a zero-point energy of 18.8 meV per atom, and at 298 K an entropy of 46.0 and a heat capacity of 24.4 J/(K·mol of atoms).", "It's calculated as a metal, without LO–TO splitting, so if the real crystal has a gap, the top of each band of modes may be too low.", "The remaining notes are on the crystal's structure and ground state.", "The ground state's bands, in r²SCAN+rVV10, touch or overlap only slightly, and that functional can close a real gap."]}, "run_times": {"this_property": ["Our DFT code, r²SCAN+rVV10 single point, 68 runs: from 9 s (8 atoms, 432 k-points) to 87 s (16 atoms, 512 k-points) on 16 vCPUs, summing to 54 min.", "phonopy, phonon spectrum and thermal properties from given force constants (8 atoms): 1 s on 4 vCPUs (AMD EPYC).", "phonopy, phonon density of states from given force constants (8 atoms): 1 s on 4 vCPUs (AMD EPYC).", "phonopy, phonon dispersion from given force constants (8 atoms): 1 s on 4 vCPUs (AMD EPYC).", "Together these used 14 vCPU-hours."]}}